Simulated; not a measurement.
{"material": "amorphous Bi₅₇La₄₃ oxide", "family": "optical oxide films and glasses", "design": {"base": "Bi", "second": "La", "second_percent": 43, "third": null, "third_percent": 0, "fourth": null, "fourth_percent": 0}, "nominal_atomic_percent": {"Bi": 22.8, "La": 17.2, "O": 60.0}, "method": "One cell of this glass, which learned potentials quenched from the melt and DFT then relaxed. One cell's values scatter about the glass's. Springs kept the hot anions from pairing. So fast a quench leaves more disorder than a real glass has, and the composition may really crystallise or unmix. VASP then calculated the cells in r²SCAN+rVV10 at one k-point, without spin. A cell counts as relaxed if no force is over 0.15 eV/Å. A learned potential proposes how the ions follow a strain or a field, and directions in which it slides are pinned. That can leave one cell's modulus a fifth too high. The moduli are Voigt's averages, an upper bound. Neighbours are counted within 1.32 times the cation's usual distance to its three nearest anions, and their means are over the cations. The mean bond length averages each kind of bond's median. The formation energy is from the elements' crystals and molecules, whose runs had their own cutoff and k-meshes, with no correction. ε∞ and the Born charges are plain r²SCAN's. ε∞ and the Born charges are from our DFT code, by perturbation theory on a 3×3×3 mesh, and the ions' part of κ from its r²SCAN+rVV10 forces at one k-point. For the charges and the ions' part, our DFT code first relaxed each cell's atoms and volume again, in r²SCAN+rVV10. ε∞, the other values and any relaxed structure shown are of the cells as VASP had relaxed them. The spectrum is VASP's r²SCAN+U, with a U of 3 eV on La's 4f shell, in Dudarev's form. It is of independent electrons on a 2×2×2 mesh, with the empty bands raised by HSE06's shift from r²SCAN+U's levels. Tauc's line is fitted where α is 30,000 to 200,000 per cm, and no gap is given where it ends well below the cells' lowest transitions. The index is at 633 nm, from our DFT code's ε∞, with that spectrum's dispersion.", "check_against_measurements": {"summary": "Against measurements on dense films and bulk glasses of oxides and oxynitrides, this method's mean error, and its root-mean-square error in a change, were: density 1% low and 5% (45 cases); Young's modulus 18% low and 21% (29 cases); index 1% high and 3% (34 cases); dielectric constant κ 3% low and 37% (76 cases); Tauc gap 13% low and 23% (31 cases, and 1 with no value). Over amorphous materials of all sorts, they were 1% high and 2% for 50 bond lengths, and 1% high and 13% for 53 coordination numbers. No formation energy or thermal conductivity was compared. Those cases had ε∞, the Born charges and the forces from VASP, so the index and κ with our DFT code's haven't been compared with measurements. Those cases had no U on La, so the Tauc gap and the index with it haven't been compared with measurements.", "properties": {"density": {"bar": "met", "least_change_taken_as_resolved": "12%"}, "Young's modulus": {"bar": "missed, with an error in a change of 21% (23% among films), against a bar of 11% and 64% for predicting no change", "least_change_taken_as_resolved": "26%"}, "refractive index": {"bar": "missed, with an error in a change of 4.1% among films, against a bar of 3.5% and 19% for predicting no change", "least_change_taken_as_resolved": "7%"}, "dielectric constant κ": {"bar": "missed, with an error in a change of 37% (45% among films), against a bar of 15% and 90% for predicting no change", "least_change_taken_as_resolved": "57%"}, "Tauc gap": {"bar": "missed, with an error in a change of 23%, against a bar of 9% and 39% for predicting no change", "least_change_taken_as_resolved": "26%"}, "mean bond length": {"bar": "missed, with an error in a change of 2.7% among films, against a bar of 2% and 22% for predicting no change", "least_change_taken_as_resolved": "4%"}, "mean coordination number": {"bar": "missed, with an error in a change of 13% (15% among films), against a bar of 10% and 69% for predicting no change", "least_change_taken_as_resolved": "17%"}}}, "known_limit": "In the comparison with measurements, five of nine films with much La or Zr had a calculated κ of 1.6 to 1.8 times the measured one, though two of LaLuO₃ had a third too little. So a rise in κ that comes from adding either may not be real.", "atoms_in_the_cell": {"Bi": 23, "La": 17, "O": 60}, "density_g_per_cm3": 7.558, "youngs_modulus_gpa": 57.69, "mean_coordination": 5.425, "mean_bond_length_angstrom": 2.352, "formation_energy_ev_per_atom": -2.315, "static_dielectric_constant": 26.97, "refractive_index": 2.302, "tauc_gap_ev": 3.031, "bulk_modulus_gpa": 52.109, "shear_modulus_gpa": 21.928, "electronic_dielectric_constant": 4.957, "hse06_gap_between_levels_at_gamma_ev": 3.244, "failures": [], "structure_from_the_learned_potential": {"cubic_cell_side_angstrom": 12.322, "positions_angstrom": {"Bi": [[3.486, 6.699, 11.126], [11.604, 6.966, 11.092], [4.139, 10.227, 10.712], [2.883, 4.832, 6.799], [4.312, 11.007, 2.532], [1.027, 12.288, 12.127], [0.714, 11.946, 8.648], [10.095, 6.994, 6.395], [3.924, 4.92, 2.941], [7.591, 10.413, 0.551], [4.056, 1.758, 4.235], [1.639, 8.304, 7.774], [7.49, 1.351, 2.995], [9.501, 4.547, 9.288], [5.553, 7.39, 1.577], [6.81, 0.929, 10.947], [4.18, 8.11, 5.054], [1.297, 9.16, 1.296], [11.54, 2.675, 7.131], [10.344, 10.669, 10.73], [9.627, 11.985, 6.74], [11.024, 2.576, 0.466], [9.889, 7.442, 1.878]], "La": [[7.25, 9.988, 8.416], [1.492, 3.749, 9.988], [4.545, 11.247, 6.371], [7.355, 4.338, 0.83], [9.608, 4.256, 3.934], [5.577, 4.188, 9.888], [3.821, 0.923, 9.06], [6.976, 2.232, 6.887], [0.569, 7.416, 4.414], [1.158, 11.129, 5.212], [7.66, 7.218, 10.737], [10.722, 11.247, 2.338], [6.827, 6.511, 6.904], [1.026, 5.053, 1.247], [0.468, 1.947, 3.551], [4.058, 2.413, 0.534], [7.433, 10.067, 4.418]], "O": [[6.617, 7.828, 8.785], [11.176, 4.935, 10.61], [9.456, 11.515, 0.137], [2.445, 11.74, 7.394], [6.66, 4.356, 7.874], [3.807, 7.989, 0.569], [11.646, 0.068, 10.709], [3.259, 9.048, 6.779], [1.456, 1.456, 9.274], [7.791, 2.594, 4.641], [5.632, 11.772, 4.191], [3.623, 2.903, 10.549], [8.104, 4.656, 10.78], [5.519, 3.553, 2.128], [1.05, 3.86, 7.592], [8.777, 9.499, 2.114], [4.828, 1.222, 6.825], [6.2, 1.861, 9.213], [7.485, 11.478, 6.552], [12.222, 10.435, 0.281], [4.731, 6.218, 5.953], [9.248, 6.539, 8.798], [5.82, 9.101, 5.94], [3.418, 5.101, 8.787], [9.234, 1.606, 7.297], [1.404, 5.974, 11.266], [2.423, 11.403, 10.415], [6.759, 8.422, 0.302], [1.962, 6.18, 3.115], [11.533, 3.704, 2.209], [8.745, 12.034, 3.486], [0.773, 2.997, 12.213], [7.973, 9.885, 10.79], [2.299, 10.996, 1.39], [8.847, 5.375, 5.988], [9.63, 7.361, 12.037], [3.218, 10.383, 4.24], [5.902, 5.852, 11.688], [2.282, 0.869, 4.723], [3.348, 4.775, 0.907], [2.652, 3.235, 3.191], [0.39, 9.069, 6.209], [10.819, 6.489, 4.299], [9.44, 11.164, 8.712], [3.093, 8.488, 9.992], [5.098, 10.981, 8.9], [0.17, 9.418, 3.084], [1.723, 6.584, 6.481], [11.829, 0.903, 1.451], [8.824, 2.696, 1.943], [11.414, 3.068, 5.098], [8.632, 5.759, 2.213], [6.253, 2.686, 11.899], [12.081, 0.625, 6.936], [8.542, 8.336, 6.047], [3.951, 0.825, 2.324], [11.947, 6.919, 0.883], [11.911, 12.229, 4.034], [5.744, 8.863, 3.09], [4.875, 0.33, 11.368]]}}, "structure_relaxed_by_dft": {"cubic_cell_side_angstrom": 12.132, "positions_angstrom": {"Bi": [[3.505, 6.563, 10.999], [11.301, 6.678, 10.892], [4.131, 10.051, 10.586], [2.981, 4.671, 6.637], [4.121, 11.024, 2.404], [1.034, 0.032, 12.048], [0.696, 11.556, 8.663], [9.996, 7.03, 6.456], [3.869, 4.93, 2.922], [7.459, 10.087, 0.668], [4.075, 1.733, 4.371], [1.693, 7.998, 7.715], [7.276, 1.379, 2.83], [9.306, 4.425, 8.794], [5.572, 7.272, 1.6], [6.676, 0.85, 10.789], [4.056, 8.014, 4.826], [1.219, 8.892, 1.281], [11.504, 2.47, 7.112], [10.243, 10.471, 10.664], [9.603, 11.713, 6.572], [10.8, 2.61, 0.43], [9.563, 7.161, 1.961]], "La": [[7.236, 9.759, 8.257], [1.385, 3.731, 9.815], [4.501, 11.004, 6.346], [7.386, 4.337, 0.717], [9.425, 4.142, 3.975], [5.518, 4.117, 9.62], [3.675, 0.923, 8.948], [6.898, 2.01, 6.739], [0.486, 7.306, 4.385], [1.127, 10.97, 5.178], [7.648, 7.048, 10.528], [10.562, 11.073, 2.361], [6.674, 6.405, 6.661], [0.994, 5.08, 1.286], [0.51, 1.98, 3.448], [3.948, 2.514, 0.539], [7.388, 9.968, 4.379]], "O": [[6.493, 7.567, 8.621], [11.084, 4.653, 10.059], [9.196, 11.304, 0.199], [2.416, 11.472, 7.355], [6.523, 4.229, 7.573], [4.074, 8.12, 0.365], [11.402, 0.116, 10.593], [3.255, 8.824, 6.658], [1.285, 1.4, 9.083], [7.544, 2.581, 4.518], [5.368, 12.031, 4.166], [3.531, 2.885, 10.325], [7.897, 4.519, 10.31], [5.449, 3.618, 2.04], [1.136, 3.779, 7.411], [8.747, 9.413, 2.358], [4.611, 1.275, 6.642], [6.072, 1.772, 9.022], [7.254, 11.385, 6.486], [12.002, 10.271, 0.246], [4.672, 6.061, 5.62], [9.307, 6.556, 8.607], [5.754, 8.903, 5.77], [3.412, 5.188, 8.624], [9.19, 1.531, 7.144], [1.247, 5.899, 11.096], [2.367, 11.225, 10.313], [7.331, 7.908, 0.645], [2.014, 6.504, 2.924], [11.279, 3.769, 2.18], [8.527, 11.929, 3.48], [0.798, 3.004, 12.076], [7.778, 9.569, 10.662], [2.102, 10.897, 1.519], [8.836, 5.321, 6.075], [9.467, 6.188, 12.008], [3.229, 10.271, 4.208], [5.812, 5.864, 11.442], [2.198, 0.962, 4.776], [3.349, 5.002, 0.799], [2.353, 3.463, 2.908], [0.376, 8.919, 6.222], [10.537, 6.438, 4.054], [9.42, 10.866, 8.543], [3.044, 8.37, 9.781], [5.113, 10.838, 8.779], [0.138, 9.268, 3.081], [1.798, 6.394, 6.236], [11.601, 0.921, 1.424], [8.724, 2.675, 1.839], [11.294, 2.984, 5.093], [8.153, 5.608, 2.545], [6.197, 2.655, 11.714], [11.821, 0.323, 6.872], [8.426, 8.383, 6.152], [3.638, 0.986, 2.3], [11.766, 7.09, 0.914], [11.673, 12.08, 4.044], [5.762, 8.938, 2.903], [4.719, 0.316, 11.292]]}}, "run_times": ["r²SCAN response to a field in our DFT code, 8 runs (100 atoms): 41 to 66 s each on one H100.", "r²SCAN+rVV10 relaxation in our DFT code, 4 runs (100 atoms): 102 to 308 s each on 8 vCPUs (AMD EPYC, Intel Xeon).", "r²SCAN+rVV10 force constants in our DFT code, along moves proposed by the learned potential PET-MAD-S 1.6, 4 runs (100 atoms): 169 to 992 s each on 8 vCPUs (AMD EPYC, Intel Xeon)."]}